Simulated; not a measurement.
{"formula": "Ba4Cu3Ge20", "space_group": "Pm-3n", "property": "relaxed structure and ground state", "method": {"name": "revPBE", "program": "dft", "in_general": "The crystal is relaxed with density functional theory in a plane-wave PAW code, using revPBE, a GGA functional, with spin. DFT starts from a learned potential's guess (PET-MAD or PET-OMat) where that lies near the starting structure, and from the starting structure too where the guess goes far. A few collinear magnetic orders are tried wherever a moment survives, and the relaxation keeps the starting symmetry unless such an order lowers it. All this is at 0 K, for perfectly ordered crystals, without zero-point energy, spin–orbit coupling, a Hubbard U or long-range dispersion forces."}, "values": {"volume_Å3_per_atom": 23.92, "density_g_per_cm3": 5.64, "formation_energy_eV_per_atom": -0.271, "band_gap_eV": 0.0, "magnetic_order": "none"}, "structure": {"cell": {"a": 10.891}, "sites": [["Ba", "2a", 0, 0, 0], ["Ba", "6c", 0.25, 0, 0.5], ["Cu", "6d", 0.25, 0.5, 0], ["Ge", "16i", 0.1829, 0.1829, 0.1829], ["Ge", "24k", 0, 0.1192, 0.3168]], "relaxed_in": "revPBE", "starting_structure": "a measured one from the Crystallography Open Database", "before_relaxation": {"space_group": "Pm-3n", "cell": {"a": 10.676}, "sites": [["Ba", "2a", 0, 0, 0], ["Ba", "6c", 0.25, 0, 0.5], ["Cu", "6d", 0.25, 0.5, 0], ["Ge", "16i", 0.1832, 0.1832, 0.1832], ["Ge", "24k", 0, 0.1194, 0.3148]]}}, "measured": ["Measured at an unlisted temperature: a = 10.676 Å (Johnsen et al., Chemistry of Materials 18, 4633, 2006; COD 4002394). The relaxed volume is 6.2% larger. In the measured cell, the relaxed fractional coordinates put every atom within 0.03 Å of its measured place."], "notes_on_the_results": {"notes": ["Relaxed Ba₄Cu₃Ge₂₀: space group Pm-3n, 54 atoms in the primitive cell, 23.92 Å³ per atom, 5.64 g/cm³", "Neighbours: Ba1 has 20 Ge (8 at 3.45 and 12 at 3.69 Å). Ba2 has 20 Ge (8 at 3.62, 8 at 4.05 and 4 at 4.21 Å) and 4 Cu at 3.85 Å. Cu has 4 Ge at 2.45 Å and 4 Ba at 3.85 Å. Ge1 has 4 Ge (1 at 2.53 and 3 at 2.56 Å), 4 Ba (1 at 3.45 and 3 at 4.05 Å) and 3 Cu at 4.05 Å [6 more Ge at 3.98 to 4.07 Å]. Ge2 has 1 Cu at 2.45 Å, 3 Ge (2 at 2.56 and 1 at 2.60 Å) and 4 Ba (2 at 3.62, 1 at 3.69 and 1 at 4.21 Å) [7 more Ge at 3.99 to 4.11 Å].", "Formation energy: −0.271 eV per atom, from bcc Ba (space group Im-3m), fcc Cu (space group Fm-3m) and Ge (space group Fd-3m).", "Magnetism: no moments survive from a start with parallel spins.", "Band gap (revPBE): none, so it is a metal. The density of states at the Fermi level, averaged over about 0.1 eV, is 0.32 per eV per atom."]}, "run_times": {"this_calculation": ["The learned potential PET-MAD, first guess at the structure, which DFT may not use (54 atoms): 14 s on 4 vCPUs (AMD EPYC).", "revPBE single point, 3 runs (54 atoms): from 17 s (3×3×3 k-mesh, spin-polarised) to 96 s (5×5×5 k-mesh) on 16 vCPUs, summing to 2.2 min.", "revPBE single point (54 atoms, 32 k-points, light settings): 63 s on 4 vCPUs (AMD EPYC).", "revPBE relaxation (54 atoms, 32 k-points, 5 steps): 28 s on 16 vCPUs (Intel Xeon).", "revPBE single point with band energies (54 atoms, 54 k-points, bands at 19 k-points): 93 s on 16 vCPUs (Intel Xeon).", "Together these used 73 vCPU-minutes."]}}